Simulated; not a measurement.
{"film": "amorphous In–Ga–Zn oxide (In:Ga:Zn = 3:2:1)", "defect": "one added H", "method": "Plane-wave PAW DFT in VASP 6.6.1, with the potentials In_d, Ga_d_GW, Zn, O and H, at 450 eV, in a periodic amorphous cell of about 72 metal atoms, made self-consistent at the one k-point (¼, ¼, ¼). Each run begins with a rough one in PBEsol, which in a charged cell gives a BRMIX warning, as it starts from neutral atoms. Every run is a single point at a structure that r²SCAN relaxed in our DFT code, in a cell that a learned potential had quenched. A defect's structure is a minimum from a search about one site. It needn't be the lowest there, nor its charge the stable one. The cell has one defect for about 100 O, and a uniform background cancels any charge. Its O are matched to the perfect film's by the least movement, which also names any vacant site, and a distance from the defect is from the nearest of that site and its H. The O K edge is the absorption of X-rays by one O's 1s electron, in the dipole approximation, as the mean of three polarisations. The cell is made self-consistent, without spin, with a whole 1s electron or half of one taken from that O and from the cell, in the meta-GGA r²SCAN or LAK. With that density held, the empty levels are found at four special k-points. A line's energy is its level, plus the cost in total energy of the whole hole in the same functional, plus one constant for each method, which puts crystalline ZnO's highest peak at 537.6 eV, the median of seven published spectra, which span 1.1 eV. Lines are Gaussians, 1 eV wide at half height, and there are no vibrations or excitations of a second electron. Everything is for 528 to 548 eV. The edge is where the cross-section first reaches 0.25 Mb, the mean energy is weighted by it, and a peak is a maximum that stands out by 3% of the highest. An initial-state shift is the depth of r²SCAN's 1s level with no hole, less the mean in the perfect cell. For that, the levels of the half of the atoms that lie furthest from the defect are aligned with the perfect cell's. The O is the hydroxyl's, or at a vacancy the one within 4 Å whose level the vacancy changes most, up or down. It's compared with the O at the same site of the perfect film. A film's spectrum would be the mean over all its O. The initial-state shifts aren't corrected for the charged defect's periodic images or background. In, Ga and Zn count as bonded to O within 2.65, 2.35 and 2.5 Å, and to H within 2.45, 2.2 and 2.25, and H to O within 1.3.", "film's_making": "The film is modelled by 8 cubic, periodic and stoichiometric cells of 174 atoms, with no surface and no hydrogen of their own. A learned potential cooled each from a melt, at 10 K/ps from 1,900 to 700 K, at no pressure. r²SCAN relaxed the cells to zero pressure, though a cube keeps a shear stress of about 1 GPa, and aged them: it put a vacancy (neutral, and +2) or a proton at each O, or a hydride beside each metal atom, relaxed, undid that and relaxed again, and kept any form that was over 0.04 eV lower with no O–O or metal–metal bond. A wider search can still find lower ones. A sputtered or ALD film isn't made so, and its structure may differ.", "known_errors": "At three sites in r²SCAN with a whole hole, a 3×3×3 mesh in place of the four k-points changed the cross-section by 1% on average, and moved the edge and peaks by at most 0.1 eV, though a faint peak can come or go. No larger cell was tried, and no second code has repeated a spectrum.", "lab_check": "Six measured peaks of crystalline β-Ga₂O₃, In₂O₃ and Mg(OH)₂ were compared with our nearest ones. On the scale that we had fixed beforehand, from the highest peaks of ZnO and MgO, r²SCAN's with a whole hole were 1.0 eV off on average, or 30% of the peaks' spacing, which misses our bar of 15%. That matched different peaks of MgO, so after seeing the spectra we set the scale here on ZnO alone. On it the miss is 0.5 eV (15%) with a whole hole in either functional, which is no fresh test. Half a hole does as well on the oxides, but gives no separate first peak in the hydroxide. The heights weren't checked, and we found no measured spectrum of a film like these or of a defect.", "series": "O K edges: added H atoms in amorphous In–Ga–Zn oxide (In:Ga:Zn = 3:2:1)", "cell": {"name": "cell 8, site 85", "atoms_with_no_defect": "In36 Ga24 Zn12 O102", "side_Å": 13.08, "film's_density_g/cm³": 6.15}, "charge": "+1", "hydrogen_is": "a hydroxyl", "atoms_within_4_Å_of_the_defect_or_described_below,_by_their_numbers_in_this_cell,_xyz_in_Å": "H 174: 0.00 0.00 0.00; O 153: 0.18 -0.94 0.19; O 157: -1.68 0.87 0.97; O 163: 0.97 0.90 -1.69; In 3: -2.17 -1.18 0.35; In 25: 1.24 -1.43 -1.63; In 28: 2.08 -0.67 1.45; O 147: 0.91 0.74 2.64; O 164: -0.48 -1.05 -2.89; In 34: -0.99 0.03 2.97; O 127: 2.91 -1.27 -0.32; Ga 37: 0.03 0.77 -3.24; O 85: -1.53 -1.88 2.29; Ga 47: 2.04 2.31 -1.27; O 72: -3.10 -0.17 -1.27; Zn 67: 0.75 2.64 2.06; In 10: -3.05 1.73 -0.32; O 169: 1.45 3.23 0.28; O 139: -2.16 -3.03 -0.55; O 100: 1.47 -2.28 2.66", "O": "atom 153", "is": "a hydroxyl's O", "neighbours_(and_how_many_O_each_metal_has)": "In at 2.16 Å (6 O), In at 2.30 Å (5 O), In at 2.37 Å (6 O); H at 0.979 Å", "from_the_defect_Å": 0.98, "in_the_perfect_film": "In at 2.10 Å (6 O), In at 2.18 Å (6 O), In at 2.19 Å (5 O), In at 2.64 Å (6 O)", "moved_from_there_Å": 0.58, "initial-state_shift_in_r²SCAN_eV": 0.91, "of_which_the_change_from_the_perfect_film_eV": 1.33, "absorption_in_the_perfect_film": {"cross-section_in_Mb_at_every_0.5_eV_from_528_eV": {"r²SCAN, whole hole": "0.00 0.00 0.00 0.00 0.02 0.06 0.17 0.36 0.65 1.00 1.08 0.93 0.71 0.51 0.49 0.53 0.60 0.63 0.61 0.61 0.62 0.66 0.67 0.67 0.67 0.59 0.50 0.42 0.38 0.35 0.33 0.33 0.32 0.31 0.31 0.32 0.33 0.35 0.36 0.37 0.38", "r²SCAN, half a hole": "0.00 0.00 0.00 0.02 0.05 0.12 0.23 0.40 0.67 0.93 1.10 1.10 0.88 0.65 0.59 0.64 0.72 0.71 0.70 0.72 0.75 0.75 0.77 0.87 0.86 0.75 0.62 0.55 0.50 0.44 0.42 0.40 0.37 0.36 0.36 0.36 0.37 0.39 0.39 0.40 0.41", "LAK, whole hole": "0.00 0.00 0.00 0.01 0.03 0.08 0.19 0.39 0.69 1.00 1.02 0.87 0.68 0.51 0.49 0.54 0.61 0.62 0.58 0.57 0.60 0.63 0.62 0.62 0.63 0.57 0.48 0.41 0.37 0.35 0.34 0.33 0.32 0.31 0.31 0.31 0.33 0.35 0.37 0.37 0.38"}, "peaks_in_eV_(and_Mb)": {"r²SCAN, whole hole": "532.8 (1.09), 539.7 (0.68)", "r²SCAN, half a hole": "533.2 (1.13), 539.7 (0.89)", "LAK, whole hole": "532.7 (1.05), 536.3 (0.63), 539.9 (0.63)"}, "edge_eV": {"r²SCAN, whole hole": 531.25, "r²SCAN, half a hole": 531.08, "LAK, whole hole": 531.18}, "mean_energy_eV": {"r²SCAN, whole hole": 538.2, "r²SCAN, half a hole": 538.28, "LAK, whole hole": 538.19}}, "absorption_with_the_defect": {"cross-section_in_Mb_at_every_0.5_eV_from_528_eV": {"r²SCAN, whole hole": "0.00 0.00 0.00 0.00 0.00 0.00 0.00 0.00 0.02 0.06 0.16 0.35 0.59 0.84 0.95 1.08 1.15 1.15 1.12 0.84 0.73 0.76 0.79 0.83 0.78 0.71 0.67 0.65 0.62 0.54 0.45 0.39 0.38 0.37 0.34 0.32 0.32 0.34 0.36 0.37 0.37", "r²SCAN, half a hole": "0.00 0.00 0.00 0.00 0.00 0.00 0.00 0.01 0.04 0.09 0.19 0.32 0.51 0.73 0.88 0.87 0.72 0.67 0.80 0.89 0.90 0.93 1.07 1.17 1.12 0.98 0.91 0.90 0.83 0.72 0.61 0.55 0.53 0.47 0.41 0.39 0.39 0.41 0.43 0.43 0.43", "LAK, whole hole": "0.00 0.00 0.00 0.00 0.00 0.00 0.00 0.00 0.02 0.06 0.15 0.33 0.58 0.83 0.97 1.13 1.24 1.16 1.05 0.81 0.70 0.72 0.73 0.78 0.74 0.67 0.62 0.60 0.60 0.55 0.47 0.41 0.38 0.38 0.36 0.33 0.33 0.34 0.35 0.36 0.36"}, "peaks_in_eV_(and_Mb)": {"r²SCAN, whole hole": "536.7 (1.16), 539.5 (0.83)", "r²SCAN, half a hole": "535.2 (0.90), 539.5 (1.17)", "LAK, whole hole": "535.9 (1.24), 539.6 (0.78)"}, "edge_eV": {"r²SCAN, whole hole": 533.27, "r²SCAN, half a hole": 533.23, "LAK, whole hole": 533.3}, "mean_energy_eV": {"r²SCAN, whole hole": 539.23, "r²SCAN, half a hole": 539.85, "LAK, whole hole": 539.23}}, "change_from_the_perfect_film_eV": {"edge": {"r²SCAN, whole hole": 2.02, "r²SCAN, half a hole": 2.16, "LAK, whole hole": 2.13}, "mean energy": {"r²SCAN, whole hole": 1.03, "r²SCAN, half a hole": 1.58, "LAK, whole hole": 1.04}}, "run_times": ["r²SCAN ground state, with core levels and field gradients, in VASP, 2 runs (174 to 175 atoms): 684 to 703 s each on 16 vCPUs (Intel Xeon).", "r²SCAN single point with a core hole, and its absorption at that density, in VASP, 2 runs (174 to 175 atoms): 1,741 to 1,848 s each on 16 vCPUs (AMD EPYC, Intel Xeon).", "r²SCAN single point with half a core hole, and its absorption at that density, in VASP, 2 runs (174 to 175 atoms): 1,633 to 1,637 s each on 16 vCPUs (Intel Xeon).", "LAK single point with a core hole, and its absorption at that density, in VASP, 2 runs (174 to 175 atoms): 1,654 to 1,663 s each on 16 vCPUs (AMD EPYC, Intel Xeon).", "LAK ground state, with core levels and field gradients, in VASP, 2 runs (174 to 175 atoms): 796 to 873 s each on 16 vCPUs (AMD EPYC, Intel Xeon)."]}